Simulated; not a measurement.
{"formula": "Cs5TaS4Br2", "space_group": "Amm2", "property": "electric field gradients and quadrupole couplings", "method": {"name": "r²SCAN+rVV10", "program": "dft", "known_error": "In our tests on 74 crystals, 83 quadrupole couplings of various elements lay typically 10% from the measured ones, and within 25% four times in five, though small ones can be far off."}, "notes": ["The gradients are for atoms at rest. Vzz is the tensor's principal value of largest size. A coupling is the size of eQVzz/h, for the isotope's tabulated quadrupole moment Q (Stone, IAEA, INDC(NDS)-0833, 2021). A site's number counts its element's sites in the structure's order.", "Spin–orbit coupling is left out, which can move the gradients at and beside Ta. In our tests it moved some heavy elements' by next to nothing, and Bi's in Bi₂Se₃ by over half.", "The remaining notes are on the crystal's structure and ground state.", "The gap in r²SCAN+rVV10 is typically 20 to 30% too narrow, by our tests."], "caution": "Some of these results are doubtful; see the notes after them.", "values": {"sites": {"Cs1": {"Vzz_1e21_V_per_m2": 4.41, "asymmetry": 0.9, "isotope": "133Cs", "quadrupole_coupling_size_MHz": 0.365, "highest_NQR_line_MHz": 0.071}, "Cs2": {"Vzz_1e21_V_per_m2": 7.81, "asymmetry": 0.7, "isotope": "133Cs", "quadrupole_coupling_size_MHz": 0.647, "highest_NQR_line_MHz": 0.131}, "Ta": {"Vzz_1e21_V_per_m2": 3.21, "asymmetry": 0.47, "isotope": "181Ta", "quadrupole_coupling_size_MHz": 246, "highest_NQR_line_MHz": 51.5}, "S1": {"Vzz_1e21_V_per_m2": -0.82, "asymmetry": 0.55, "isotope": "33S", "quadrupole_coupling_size_MHz": 1.37, "highest_NQR_line_MHz": 0.718}, "S2": {"Vzz_1e21_V_per_m2": -0.47, "asymmetry": 0.45, "isotope": "33S", "quadrupole_coupling_size_MHz": 0.79, "highest_NQR_line_MHz": 0.408}, "Br": {"Vzz_1e21_V_per_m2": -3.88, "asymmetry": 0.32, "Vzz_axis": "at 44° to its shortest bond (to Cs)", "isotope": "79Br", "quadrupole_coupling_size_MHz": 28.9, "highest_NQR_line_MHz": 14.7}}}, "structure": {"cell": {"a": 10.5, "b": 11.51, "c": 8.182}, "sites": [["Cs", "2a", 0, 0, 0], ["Cs", "8f", 0.2701, 0.1863, 0.4577], ["Ta", "2b", 0.5, 0, 0.9363], ["S", "4c", 0.3214, 0, 0.0956], ["S", "4e", 0.5, 0.1579, 0.7692], ["Br", "4d", 0, 0.2271, 0.7131]], "relaxed_in": "r²SCAN+rVV10", "starting_structure": "a calculated one from the Alexandria database"}, "ground_state": {"method": "r²SCAN+rVV10", "program": "dft", "energy_above_hull_meV_per_atom": 76, "magnetic_order": "none"}, "notes_on_the_results": {"notes": ["By Löwdin's projections, Br's p orbital along the axis of Vzz holds 1.82 electrons, and the two across it 1.81 each on average. These counts move charge from anions to cations, so they compare only between sites with like neighbours, and to about 0.03 electron. In our tests an imbalance of under 0.2 electron followed the gradient poorly.", "Where the asymmetry is near 1, Vzz's sign and axis say little."]}, "run_times": {"this_property": ["r²SCAN+rVV10 single point with electric field gradients (12 atoms, 96 k-points): 48 s on 4 vCPUs (Intel Xeon).", "r²SCAN+rVV10 single point (12 atoms, 96 k-points): 51 s on 4 vCPUs (Intel Xeon).", "Together these used 6.6 vCPU-minutes."]}}